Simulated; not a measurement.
{"formula": "Ba2AlBiSb", "space_group": "Pmmn", "property": "relaxed structure and formation energy", "method": {"name": "r²SCAN+rVV10", "program": "dft", "known_error": "On compounds with a large volume per atom in our tests, it missed measured formation enthalpies by 0.06 eV per atom and volumes by 1.7% on average. Its competing phases and elements may have used any of our builds. Put on one zero, their energies agreed within 0.13 meV per atom in nine of ten, but about one magnetic run in fifty ended in another state."}, "notes": ["A learned potential took the relaxation's first steps, and DFT finished it. No distortion of lower symmetry was looked for, except any that an order of spins or orbitals brings, so the crystal may be unstable against one.", "The values with spin–orbit coupling rest on a further run, with no atom moved and the spins started along c. All the others leave it out.", "The hull is built from a list of measured and predicted phases of these elements, in the same method. Most of those were relaxed by a learned potential and then loosely by DFT, which in a few left the potential's cell as it was.", "Without spin–orbit coupling, which lowers free atoms of Tl, Pb, Bi and Po, the cohesive energy is too high.", "The states at the Fermi level are averaged over about 0.1 eV.", "The formation energy is relative to bcc Ba, fcc Al, rhombohedral Bi and rhombohedral Sb.", "Our list of phases has no other structure of this formula, so none was compared."], "caution": "Some of these results are doubtful; see the notes after them.", "structure": {"origin_choice": 2, "cell": {"a": 4.95, "b": 9.178, "c": 8.345}, "sites": [["Ba", "4e", 0.25, 0.0018, 0.2326], ["Al", "2a", 0.25, 0.25, 0.5848], ["Bi", "2b", 0.25, 0.75, 0.5753], ["Sb", "2a", 0.25, 0.25, 0.8991]], "relaxed_in": "r²SCAN+rVV10", "before_relaxation": {"source": "a calculated one from the Alexandria database", "space_group": "P2_1/m", "cell": {"a": 8.415, "b": 4.922, "c": 9.42, "beta": 90.04}, "sites": [["Ba", "2e", 0.2339, 0.25, 0.4959], ["Ba", "2e", 0.2353, 0.25, 0.0009], ["Al", "2e", 0.5878, 0.25, 0.7572], ["Bi", "2e", 0.5805, 0.25, 0.2524], ["Sb", "2e", 0.9025, 0.25, 0.7498]]}}, "values": {"formation_energy_eV_per_atom": -0.891, "energy_above_hull_meV_per_atom": 98, "cohesive_energy_eV_per_atom": 3.6, "band_gap_eV": 0.0, "states_at_fermi_level_per_eV_per_atom": 0.3, "unenhanced_sommerfeld_coefficient_mJ_per_K2_per_mol_of_atoms": 0.7, "density_g_per_cm3": 5.54, "volume_Å3_per_atom": 37.91, "magnetic_order": "ferromagnetic", "kind_of_order_is_decided_in_this_method": false, "formation_energy_with_spin_orbit_eV_per_atom": -0.885, "band_gap_with_spin_orbit_eV": 0.0, "states_at_fermi_level_with_spin_orbit_per_eV_per_atom": 0.31, "dimensions_of_bonding": 3, "is_polar": false, "nearest_neighbours_Å": {"Al–Sb": 2.62, "Al–Bi": 2.81, "Ba–Sb": 3.56}, "neighbours": {"Ba": "3 Sb (2 at 3.56 and 1 at 3.60 Å), 3 Bi (1 at 3.68 and 2 at 3.73 Å) and 3 Al (2 at 3.71 and 1 at 3.72 Å)", "Al": "1 Sb at 2.62 Å, 2 Bi at 2.81 Å and 6 Ba (4 at 3.71 and 2 at 3.72 Å)", "Bi": "2 Al at 2.81 Å (123° apart) and 6 Ba (2 at 3.68 and 4 at 3.73 Å)", "Sb": "1 Al at 2.62 Å and 6 Ba (4 at 3.56 and 2 at 3.60 Å)"}, "lowest_mixture_of_other_formulas": [{"formula": "Ba3AlBi3", "space_group": "Cmce", "share_of_atoms": 0.467, "formation_energy_eV_per_atom": -0.984, "structure_is_by_analogy": true}, {"formula": "Ba3AlSb3", "space_group": "Cmce", "share_of_atoms": 0.467, "formation_energy_eV_per_atom": -1.136, "structure_is_from": "the Materials Project"}, {"formula": "Al", "share_of_atoms": 0.067}], "energy_above_that_mixture_meV_per_atom": 98}, "notes_on_the_results": {"notes": ["The crystal's relaxation began in space group P2_1/m with 10 atoms in the primitive cell, and ended within 0.03 Å of the higher symmetry of space group Pmmn.", "The magnetic order is undecided, since a rougher run with opposed spins, which are slight within the atomic spheres, ended near or below parallel spins and wasn't followed up. DFT often gives a metal weak moments that the real one lacks, so this one's may not be real.", "Its electrons could fill whole bands, but these overlap the next by at least 1.45 eV."]}, "run_times": {"relaxation_and_ground_state": ["The learned potential PET-MAD, first guess at the structure, which DFT may not use (10 atoms): 17 s on 4 vCPUs (AMD EPYC).", "r²SCAN+rVV10 single point, 2 runs (10 atoms): 14 s (90 k-points, light settings) and 17 s (24 k-points, spin-polarised) on 4 vCPUs (Intel Xeon).", "r²SCAN+rVV10 single point, 10 runs (spin-polarised, light settings): from 7 s (10 atoms, 90 k-points) to 29 s (20 atoms, 48 k-points) on 16 vCPUs, summing to 2.5 min.", "r²SCAN+rVV10 relaxation, 4 runs (10 atoms): from 22 s (96 k-points, 9 steps) to 55 s (224 k-points, spin-polarised, 6 steps) on 16 vCPUs, summing to 2.2 min.", "r²SCAN+rVV10 single point with band energies (10 atoms, 224 k-points, bands at 184 k-points, spin-polarised): 44 s on 16 vCPUs (Intel Xeon).", "r²SCAN+rVV10 single point with density of states (10 atoms, 54 k-points, 432-point k-mesh for the density of states, spin-polarised): 13 s on 16 vCPUs (AMD EPYC).", "r²SCAN+rVV10+SOC single point with density of states (10 atoms, 54 k-points, 432-point k-mesh for the density of states): 44 s on 16 vCPUs (AMD EPYC).", "Together these used 1.8 vCPU-hours."]}}